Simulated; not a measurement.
{"formula": "SiC", "space_group": "P3m1", "property": "electronic permittivity and Born charges", "method": {"name": "HSE06 perturbation theory, with the ions held, on the structure from r²SCAN", "program": "dft", "known_error": "In our tests of HSE06 on 19 crystals without moments, the electronic permittivity was typically 2% from the measured one, and at worst 35% too low."}, "notes": ["The indices and the reflectance, at normal incidence, hold well below the gap and above the vibrations, and the polarisability is by Clausius and Mossotti's relation. A single permittivity is a mean over directions, and the single index and the reflectance follow from the mean electronic permittivity. The principal indices are listed lowest first, and the birefringence is their spread.", "Tensors have x along a and y in the plane of a and b, and a Born tensor is that of the atom at its site's listed position, with a row for each direction of the field. An element's sites are numbered in the structure's order.", "The structure's stability wasn't tested in HSE06.", "The remaining notes are on the crystal's structure and ground state.", "The gap in r²SCAN is typically 20 to 30% too narrow, by our tests."], "structure": {"cell": {"a": 3.078, "c": 47.85}, "sites": [["Si", "1a", 0, 0, 0], ["Si", "1a", 0, 0, 0.1053], ["Si", "1a", 0, 0, 0.2106], ["Si", "1a", 0, 0, 0.3159], ["Si", "1a", 0, 0, 0.5264], ["Si", "1a", 0, 0, 0.6842], ["Si", "1a", 0, 0, 0.8947], ["Si", "1b", "1/3", "2/3", 0.0527], ["Si", "1b", "1/3", "2/3", 0.2632], ["Si", "1b", "1/3", "2/3", 0.4211], ["Si", "1b", "1/3", "2/3", 0.6316], ["Si", "1b", "1/3", "2/3", 0.7368], ["Si", "1b", "1/3", "2/3", 0.8421], ["Si", "1c", "2/3", "1/3", 0.1579], ["Si", "1c", "2/3", "1/3", 0.3684], ["Si", "1c", "2/3", "1/3", 0.4737], ["Si", "1c", "2/3", "1/3", 0.579], ["Si", "1c", "2/3", "1/3", 0.7895], ["Si", "1c", "2/3", "1/3", 0.9474], ["C", "1a", 0, 0, 0.0395], ["C", "1a", 0, 0, 0.1447], ["C", "1a", 0, 0, 0.25], ["C", "1a", 0, 0, 0.3553], ["C", "1a", 0, 0, 0.5659], ["C", "1a", 0, 0, 0.7238], ["C", "1a", 0, 0, 0.9342], ["C", "1b", "1/3", "2/3", 0.0922], ["C", "1b", "1/3", "2/3", 0.3028], ["C", "1b", "1/3", "2/3", 0.4607], ["C", "1b", "1/3", "2/3", 0.671], ["C", "1b", "1/3", "2/3", 0.7763], ["C", "1b", "1/3", "2/3", 0.8816], ["C", "1c", "2/3", "1/3", 0.1975], ["C", "1c", "2/3", "1/3", 0.4079], ["C", "1c", "2/3", "1/3", 0.5132], ["C", "1c", "2/3", "1/3", 0.6185], ["C", "1c", "2/3", "1/3", 0.8291], ["C", "1c", "2/3", "1/3", 0.987]], "relaxed_in": "r²SCAN", "starting_structure": "a measured one from the Crystallography Open Database"}, "values": {"electronic_permittivity": 6.46, "refractive_index": 2.54, "principal_refractive_indices": [2.527, 2.527, 2.57], "birefringence": 0.042, "reflectance_below_the_gap": 0.189, "electronic_polarisability_Å3_per_formula_unit": 3.18, "electronic_permittivity_tensor": [[6.39, 0, 0], [0, 6.39, 0], [0, 0, 6.6]], "born_charges_e": [{"site": "Si1", "mean": 2.78, "tensor": [[2.71, 0, 0], [0, 2.71, 0], [0, 0, 2.91]]}, {"site": "Si2", "mean": 2.78, "tensor": [[2.71, 0, 0], [0, 2.71, 0], [0, 0, 2.92]]}, {"site": "Si3", "mean": 2.78, "tensor": [[2.71, 0, 0], [0, 2.71, 0], [0, 0, 2.92]]}, {"site": "Si4", "mean": 2.78, "tensor": [[2.71, 0, 0], [0, 2.71, 0], [0, 0, 2.91]]}, {"site": "Si5", "mean": 2.69, "tensor": [[2.71, 0, 0], [0, 2.71, 0], [0, 0, 2.65]]}, {"site": "Si6", "mean": 2.69, "tensor": [[2.71, 0, 0], [0, 2.71, 0], [0, 0, 2.65]]}, {"site": "Si7", "mean": 2.76, "tensor": [[2.73, 0, 0], [0, 2.73, 0], [0, 0, 2.8]]}, {"site": "Si8", "mean": 2.69, "tensor": [[2.71, 0, 0], [0, 2.71, 0], [0, 0, 2.65]]}, {"site": "Si9", "mean": 2.69, "tensor": [[2.71, 0, 0], [0, 2.71, 0], [0, 0, 2.65]]}, {"site": "Si10", "mean": 2.69, "tensor": [[2.71, 0, 0], [0, 2.71, 0], [0, 0, 2.65]]}, {"site": "Si11", "mean": 2.76, "tensor": [[2.73, 0, 0], [0, 2.73, 0], [0, 0, 2.8]]}, {"site": "Si12", "mean": 2.78, "tensor": [[2.71, 0, 0], [0, 2.71, 0], [0, 0, 2.91]]}, {"site": "Si13", "mean": 2.78, "tensor": [[2.71, 0, 0], [0, 2.71, 0], [0, 0, 2.91]]}, {"site": "Si14", "mean": 2.69, "tensor": [[2.71, 0, 0], [0, 2.71, 0], [0, 0, 2.65]]}, {"site": "Si15", "mean": 2.76, "tensor": [[2.73, 0, 0], [0, 2.73, 0], [0, 0, 2.8]]}, {"site": "Si16", "mean": 2.78, "tensor": [[2.71, 0, 0], [0, 2.71, 0], [0, 0, 2.91]]}, {"site": "Si17", "mean": 2.78, "tensor": [[2.71, 0, 0], [0, 2.71, 0], [0, 0, 2.91]]}, {"site": "Si18", "mean": 2.69, "tensor": [[2.71, 0, 0], [0, 2.71, 0], [0, 0, 2.64]]}, {"site": "Si19", "mean": 2.69, "tensor": [[2.71, 0, 0], [0, 2.71, 0], [0, 0, 2.65]]}, {"site": "C1", "mean": -2.73, "tensor": [[-2.69, 0, 0], [0, -2.69, 0], [0, 0, -2.81]]}, {"site": "C2", "mean": -2.73, "tensor": [[-2.69, 0, 0], [0, -2.69, 0], [0, 0, -2.82]]}, {"site": "C3", "mean": -2.73, "tensor": [[-2.69, 0, 0], [0, -2.69, 0], [0, 0, -2.82]]}, {"site": "C4", "mean": -2.74, "tensor": [[-2.72, 0, 0], [0, -2.72, 0], [0, 0, -2.78]]}, {"site": "C5", "mean": -2.73, "tensor": [[-2.73, 0, 0], [0, -2.73, 0], [0, 0, -2.74]]}, {"site": "C6", "mean": -2.73, "tensor": [[-2.73, 0, 0], [0, -2.73, 0], [0, 0, -2.75]]}, {"site": "C7", "mean": -2.75, "tensor": [[-2.7, 0, 0], [0, -2.7, 0], [0, 0, -2.83]]}, {"site": "C8", "mean": -2.74, "tensor": [[-2.73, 0, 0], [0, -2.73, 0], [0, 0, -2.75]]}, {"site": "C9", "mean": -2.73, "tensor": [[-2.73, 0, 0], [0, -2.73, 0], [0, 0, -2.74]]}, {"site": "C10", "mean": -2.73, "tensor": [[-2.73, 0, 0], [0, -2.73, 0], [0, 0, -2.75]]}, {"site": "C11", "mean": -2.75, "tensor": [[-2.7, 0, 0], [0, -2.7, 0], [0, 0, -2.83]]}, {"site": "C12", "mean": -2.73, "tensor": [[-2.69, 0, 0], [0, -2.69, 0], [0, 0, -2.81]]}, {"site": "C13", "mean": -2.74, "tensor": [[-2.72, 0, 0], [0, -2.72, 0], [0, 0, -2.78]]}, {"site": "C14", "mean": -2.74, "tensor": [[-2.73, 0, 0], [0, -2.73, 0], [0, 0, -2.75]]}, {"site": "C15", "mean": -2.75, "tensor": [[-2.7, 0, 0], [0, -2.7, 0], [0, 0, -2.83]]}, {"site": "C16", "mean": -2.73, "tensor": [[-2.69, 0, 0], [0, -2.69, 0], [0, 0, -2.81]]}, {"site": "C17", "mean": -2.74, "tensor": [[-2.72, 0, 0], [0, -2.72, 0], [0, 0, -2.78]]}, {"site": "C18", "mean": -2.73, "tensor": [[-2.73, 0, 0], [0, -2.73, 0], [0, 0, -2.74]]}, {"site": "C19", "mean": -2.73, "tensor": [[-2.73, 0, 0], [0, -2.73, 0], [0, 0, -2.75]]}]}, "measured": ["Measured on SiC (3C, F-43m): electronic permittivity 6.38 (infrared transmission).", "Measured on SiC (α): electronic permittivity 6.7 (from n squared).", "Measured on SiC (zincblende, F-43m): electronic permittivity 6.48.", "Measured on SiC (4H, P63mc): refractive index 2.64 (at 600 nm).", "Measured on SiC (6H, P63mc): refractive index 2.72.", "Measured on SiC (α, wurtzite, P63mc): refractive index 2.65 (300 K).", "Measured on SiC (hexagonal (synthetic moissanite), P63mc): size of the birefringence 0.043 (single crystal, at 589 nm)."], "ground_state": {"method": "r²SCAN", "program": "dft", "energy_above_hull_meV_per_atom": 0, "magnetic_order": "none"}, "run_times": {"this_property": ["HSE06 single point (38 atoms, 25 k-points): 28 s on 16 vCPUs (AMD EPYC).", "HSE06 DFPT permittivity and Born charges with their ground state (38 atoms, 25 k-points, further k-points of its own for the field's response): 2.9 min on 32 vCPUs (AMD EPYC).", "Together these used 1.7 vCPU-hours."]}}